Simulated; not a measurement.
{"formula": "YNiSb", "space_group": "F-43m", "property": "point defect", "of": {"defect": "C on Sb's site"}, "method": {"name": "r²SCAN supercell at one k-point, searched from several starting structures in PBEsol, corrected for its size, and set against HSE06's band edges", "program": "VASP 6.6.1, with our DFT code for the band edges and the permittivity, and pydefect 0.10.1 for the correction", "known_error": "Twenty-four acceptors' levels were 0.26 eV from measured ones on average, and mostly too deep; formation energies were 0.5 eV off for Schottky and Frenkel pairs, nearly all in halides, and a like calculation of neutral oxygen vacancies was 0.8 eV off."}, "notes": ["This method has missed carriers that trap themselves on low-spin Co in its oxides, so it may miss one on Ni here, and a level near a band edge may in truth be deeper.", "Only the nearest neighbours are listed, so longer bonds may be left out."], "caution": "Some of these results are doubtful; see the notes after them.", "values": {"host_band_gap_eV": 0.44, "stable_charges": null, "transition_levels": [{"charges": "+2/+1", "above_valence_band_eV": null, "below_conduction_band_eV": null}, {"charges": "+1/-1", "above_valence_band_eV": null, "below_conduction_band_eV": null}], "formation_energy_with_fermi_level_at_valence_band_top_eV": {"+2": 3.72, "+1": null, "-1": 4.2}, "formation_energy_with_fermi_level_in_mid_gap_eV": null, "growth_for_these_energies": {"favours_the_defect": "most", "chemical_potentials_from_elements_at_0_K_eV": {"C": -0.32, "Sb": -1.87}, "in_equilibrium_with": ["solid YNiC (structure by analogy)"]}, "unpaired_electrons": {"+2": 1, "-1": 0}}, "structure": {"cell": {"a": 6.33}, "sites": [["Y", "4a", 0, 0, 0], ["Ni", "4c", 0.25, 0.25, 0.25], ["Sb", "4b", 0.5, 0.5, 0.5]], "relaxed_in": "r²SCAN", "starting_structure": "a measured one from the Crystallography Open Database"}, "ground_state": {"method": "r²SCAN", "program": "our DFT code", "energy_above_hull_meV_per_atom": 0, "magnetic_order": "none"}, "notes_on_the_results": {"notes": ["Charges from +3 to −1 were calculated, in a supercell of 48 atoms whose images lie 11.0 Å apart. There, at one mean-value k-point, away from Γ, VASP relaxed 16 defect structures with PBEsol, and then, with r²SCAN, the best at each charge that the defect held. A relaxation stops, often at its first step in the second functional, once it is predicted to gain under 4 meV more in the first or 8 meV in the second, and that gain is counted. One that runs out of steps may have up to 50 meV left. The size correction (after Kumagai and Oba) uses a static permittivity of 19.7.", "Aligned by the mean electrostatic potential, HSE06's valence-band top lies 0.12 eV below r²SCAN's, and its conduction-band bottom 0.06 eV below r²SCAN's, whose gap is 0.38 eV with the supercell's settings. These values leave out spin–orbit coupling, which narrows the ground state's gap by 0.04 eV. Unless it is said below, a deep level stays put while those edges move, so its depth changes by that edge's shift.", "The level (+1/−1) isn't given: a further electron may well be held like the one before it, but this method can't show how deeply. The charge of −1 may not be stable at all, since the state at a charge of +1 may lie lower. At a charge of +2 the hole has a wide orbital made of the band's own states, so that hole's energy is counted from the valence-band top, and moves with it from r²SCAN to HSE06.", "At a charge of −1, it has 4 Ni at 2.79 to 2.87 Å and 6 Y at 2.91 to 2.97 Å, where Sb had 4 Ni at 2.74 Å and 6 Y at 3.17 Å. At a charge of +2, with one unpaired electron and 43% of the atoms' spin on three Ni and one Y, it has 3 Ni at 1.73 to 2.02 Å and 4 Y at 2.41 to 3.29 Å, where Sb had 4 Ni at 2.74 Å and 6 Y at 3.17 Å (of which 2 Y are now 3.63 to 4.17 Å away and 1 Ni is now 3.64 Å away), and lies 1.0 Å off the site, and one Ni atom has moved 2.8 Å towards the defect's site.", "At a charge of +1 it or the atoms near it can rearrange, but the best such structure that was found misses being stable by 0.41 eV where it comes nearest: it has 2 Ni at 1.93 Å and 4 Y at 2.53 to 3.36 Å, where Sb had 4 Ni at 2.74 Å and 6 Y at 3.17 Å (of which 2 Y are now 3.39 to 3.88 Å away and 2 Ni are now 3.30 to 3.72 Å away), and lies 0.8 Å off the site.", "These further numbers aren't settled. By r²SCAN's own states, at +3, +2, +1, 0 and −1, (+2/−1) lies 0.16 eV above the valence-band top, and (+2/+1) lies 0.13 eV inside the conduction band. A carrier in a wide orbital is counted from its band edge there, and moves with it from r²SCAN to HSE06. The energy of so spread a hole depends on the cell. At its one k-point, the perfect crystal's highest filled level lies 0.49 eV below the valence-band top.", "There is only a bound on the energy at a charge of +1, so the levels on either side aren't settled, and nor is the energy in mid-gap.", "These numbers aren't settled, and are only for information. The charges that came out stable are +2 and −1. With the Fermi level at the valence-band top, the formation energy came out at 4.05 eV or less at a charge of +1. A bound isn't a run's energy, but that of the next charge with a weakly bound carrier added. Counted from the valence-band top, the runs put the level (+2/−1) at 0.16 eV. In mid-gap the formation energy came out at 3.98 eV.", "With the Fermi level at the valence-band top, the formation energy is 5.05 eV at a charge of +3. By these runs that charge is never stable, and in a larger cell the defect may not keep it.", "The remaining notes are on the crystal's structure and ground state.", "Without spin–orbit coupling, a narrow gap in r²SCAN of a compound of Sb, Te, Hg or Tl can be too wide as well as too narrow."]}, "run_times": {"this_property": ["Our DFT code, r²SCAN single point (3 atoms, 5×5×5 k-mesh): 6 s on 4 vCPUs (AMD EPYC).", "Our DFT code, HSE06 single point with band energies (3 atoms, 6×6×6 k-mesh, bands at 1 k-point): 15 s on 16 vCPUs (AMD EPYC).", "Our DFT code, r²SCAN single point with band energies (3 atoms, 7×7×7 k-mesh, bands at 4 k-points): 5 s on 4 vCPUs (AMD EPYC).", "Our DFT code, r²SCAN DFPT Γ-point phonons, permittivity and Born charges with their ground state (3 atoms, 7×7×7 k-mesh, further k-points of its own for the field's response): 22 s on 4 vCPUs (AMD EPYC).", "pydefect, finite-size charge corrections, 17 runs: 1 to 3 s each on 4 vCPUs (AMD EPYC), summing to 35 s.", "Its runs, timed or not, include those on the perfect crystal, and any on an element, but not those behind its hull of competing phases."]}}